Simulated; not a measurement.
{"formula": "KLuO2", "space_group": "R-3m", "property": "band gap", "method": {"name": "HSE06, without phonons or spin–orbit coupling, but for the values that name the coupling", "program": "dft", "known_error": "In our tests on crystals other than halides to which it gave 4 to 6 eV, HSE06 missed 14 measured band gaps by 0.4 eV on average, nearly always too narrow, and 28 edges of absorption by as much, either way."}, "notes": ["The change that spin–orbit coupling makes to the gap is from HSE06 made self-consistent with it."], "values": {"band_gap_eV": 5.45, "gap_type": "direct", "valence_top_at": "Γ", "conduction_bottom_at": "Γ", "least_direct_gap_eV": 5.45, "band_gap_with_spin_orbit_eV": 5.4, "least_direct_gap_with_spin_orbit_eV": 5.4}, "structure": {"cell": {"a": 3.371, "c": 18.539}, "sites": [["K", "3a", 0, 0, 0], ["Lu", "3b", 0, 0, 0.5], ["O", "6c", 0, 0, 0.2281]], "relaxed_in": "r²SCAN", "starting_structure": "a calculated one from the Materials Project"}, "ground_state": {"method": "r²SCAN", "program": "dft", "energy_above_hull_meV_per_atom": 0, "band_gap_eV": 4.24, "magnetic_order": "none"}, "run_times": {"this_property": ["HSE06 single point with band energies (4 atoms, 100 k-points, bands at 2 k-points): 3 s on 16 vCPUs (AMD EPYC).", "r²SCAN+SOC single point with band energies (4 atoms, 108 k-points, with a search for the band edges over many further k-points): 6 s on 4 vCPUs (AMD EPYC).", "HSE06+SOC single point (4 atoms, 100 k-points): 11 s on 16 vCPUs (AMD EPYC).", "Together these used 4.1 vCPU-minutes."]}}